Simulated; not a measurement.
{"formula": "GdPuH2I4", "space_group": "P-6m2", "property": "Bader charges", "method": {"name": "r²SCAN+rVV10, with Bader's analysis of the density", "program": "our DFT code", "known_error": "In our tests on over 100 crystals, our DFT code's and VASP's mean charges of an element differed by 0.01 e in the median, and by about 0.3 e at most, in perchlorates, where our DFT code's match a calculation with all the electrons."}, "notes": ["A Bader charge is not an oxidation state: in a salt it's usually smaller, and in an alloy it also counts how the atoms share the space.", "Our own script averages the atoms' charges, and gives any maximum of the density on a bond between two like atoms of a non-metal or metalloid to those atoms.", "The values leave out spin–orbit coupling.", "The remaining notes are on the crystal's structure and ground state.", "A partly filled 5f shell has several states in r²SCAN, and a calculation can end in one that is up to 0.1 eV per atom above the lowest, with another gap and another ranking of the magnetic orders.", "r²SCAN puts the filled 5f levels of plutonium too high and the empty ones too low, so the real gap may be much wider than r²SCAN's, as it was by 1.5 to 2 eV in our tests of three dioxides. Spin–orbit coupling, which is left out, splits the 5f bands of plutonium, and may change the band gap markedly.", "r²SCAN+rVV10 can choose the wrong magnetic order, or give one to a crystal that really has none."], "caution": "The crystal's structure or ground state is in some doubt; see the notes after the results.", "values": {"mean_charges_e": {"Gd": 1.83, "Pu": 1.71, "H": -0.6, "I": -0.58}, "mean_basin_volumes_Å3": {"Gd": 16.9, "Pu": 20.2, "H": 8.1, "I": 41.4}}, "structure": {"cell": {"a": 4.045, "c": 15.452}, "sites": [["Gd", "1a", 0, 0, 0], ["Pu", "1b", 0, 0, 0.5], ["H", "1c", "1/3", "2/3", 0], ["H", "1f", "2/3", "1/3", 0.5], ["I", "2h", "1/3", "2/3", 0.3604], ["I", "2i", "2/3", "1/3", 0.1368]], "relaxed_in": "r²SCAN+rVV10", "starting_structure": "a calculated one from the Open Quantum Materials Database"}, "ground_state": {"method": "r²SCAN+rVV10", "program": "our DFT code", "energy_above_hull_meV_per_atom": 0, "magnetic_order": "antiferromagnetic", "kind_of_order_is_decided_in_this_method": false}, "notes_on_the_results": {"notes": ["The remaining notes are on the crystal's structure and ground state.", "The ground state's moments on plutonium are the spins alone, without the orbital moments that spin–orbit coupling brings. The real moments on plutonium, and their order, may be quite different, or they may vanish.", "In its magnetic order, a distortion shifts atoms by up to 0.01 Å, which is averaged out in the structure that is given."]}, "run_times": {"this_property": ["Our DFT code, r²SCAN+rVV10 single point with Bader charges (16 atoms, 216 k-points, spin-polarised): 17 min on 16 vCPUs (Intel Xeon)."]}}